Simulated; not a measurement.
{"formula": "Ca6Sb2AsP", "space_group": "P2_1/c", "property": "point defect", "of": {"defect": "Li on Ca's site", "site": ["Ca", "4e", 0.3712, 0.0525, 0.2526]}, "method": {"name": "HSE06 supercell at one k-point, with the atoms held where r²SCAN+rVV10 left them after a search in PBEsol, and corrected for its size", "program": "VASP 6.6.1, with our DFT code for the band gap and the permittivities, and pydefect 0.10.1 for the correction", "known_error": "Only two deep acceptors' levels were checked, which were 0.06 and 0.13 eV deeper than measured; it binds localised holes less deeply than our study in r²SCAN, by up to 2 eV in the widest gaps."}, "notes": ["Only the nearest neighbours are listed, so longer bonds may be left out.", "The remaining notes are on the crystal's structure and ground state.", "The gap in r²SCAN+rVV10 is typically 20 to 30% too narrow, by our tests."], "caution": "Some of these results are doubtful; see the notes after them.", "values": {"host_band_gap_eV": 1.69, "stable_charges": [0, -1], "further_charges_may_be_stable": true, "transition_levels": [{"charges": "0/-1", "above_valence_band_eV": null, "below_conduction_band_eV": null}]}, "structure": {"cell": {"a": 7.446, "b": 7.862, "c": 12.933, "beta": 125.13}, "sites": [["Ca", "4e", 0.1357, 0.1926, 0.4413], ["Ca", "4e", 0.251, 0.6976, 0.4402], ["Ca", "4e", 0.3712, 0.0525, 0.2526], ["Sb", "4e", 0.2296, 0.0696, 0.7498], ["As", "2a", 0, 0, 0], ["P", "2d", 0.5, 0, 0.5]], "relaxed_in": "r²SCAN+rVV10", "starting_structure": "a calculated one from the Alexandria database"}, "ground_state": {"method": "r²SCAN+rVV10", "program": "our DFT code", "energy_above_hull_meV_per_atom": 13, "magnetic_order": "none"}, "notes_on_the_results": {"notes": ["Charges from +1 to −1 were calculated, in a supercell of 60 atoms whose images lie 10.8 Å apart. There, at one mean-value k-point, away from Γ, VASP relaxed eleven defect structures with PBEsol, and then, with r²SCAN+rVV10, the best at each charge that the defect held. A relaxation stops, often at its first step in the second functional, once it is predicted to gain under 4 meV more in the first or 8 meV in the second, and that gain is counted. One that runs out of steps may have up to 50 meV left. The size correction (after Kumagai and Oba) uses a static permittivity of 16 to 28 by axis. Of three sites it is on the one that is lowest at a charge of −1, by 0.10 and 0.10 eV in PBEsol. Its other charges were started only there, and on another site its levels may differ.", "VASP then ran HSE06 on three of the defect's structures and on the perfect cell, with the atoms held. Those are the states that were stable in r²SCAN or might become so, and the hybrid hasn't tested any other charge. The valence-band top is the perfect cell's highest level, moved by r²SCAN's step from its k-point to the true top, and the gap of 1.7 eV is HSE06's by our DFT code. These values leave out spin–orbit coupling, which narrows the ground state's gap by 0.07 eV.", "As the Fermi level rises through the gap, the defect's charge goes from 0 to −1. (0/−1) isn't settled: at a charge of 0, the study in r²SCAN, with self-interaction taken out, traps its hole, and the hybrid binds it less than that study does, and by under 0.6 eV if at all, on a structure from that study. It isn't known whether the defect can turn positive.", "Counting from the valence-band top, the study from r²SCAN+rVV10's energies, in the same gap, has (0/−1) at 0.30 eV. That study's energy at a charge of 0 isn't plain r²SCAN's, whose self-interaction tends to spread a carrier. The trapped hole's energy is taken from its orbital, as calculated in the same structure without that carrier.", "At a charge of −1, it has 1 P at 2.65 Å, 1 As at 2.72 Å and 2 Sb at 3.12 to 3.15 Å, where Ca had 1 P at 2.79 Å, 1 As at 2.84 Å and 2 Sb at 3.14 Å.", "With self-interaction taken out, the study in r²SCAN traps a hole 0.30 eV from the valence-band top, at a charge of 0. Methods can differ by half an eV or more on such a carrier, even on one structure.", "At a charge of +1 at least one starting structure didn't settle, or rearranged the whole cell, and is left out.", "These further numbers aren't settled. A state at a charge of 0 isn't counted, since a carrier is bound less than in r²SCAN with its self-interaction taken out. If it is counted, then by HSE06's own states, at 0 and −1, (0/−1) lies 0.20 eV above the valence-band top.", "No starting structure put a second hole into the first one's distortion, so a state with two may lie lower than any here, which would deepen its level or add one."]}, "run_times": {"this_property": ["Our DFT code, r²SCAN single point (20 atoms, 18 k-points): 20 s on 4 vCPUs (AMD EPYC).", "Our DFT code, r²SCAN single point (20 atoms, 72 k-points): 15 s on 16 vCPUs (AMD EPYC).", "Our DFT code, r²SCAN single point with band energies (20 atoms, 18 k-points, bands at 53 k-points): 15 s on 16 vCPUs (AMD EPYC).", "Our DFT code, r²SCAN single point with band energies (20 atoms, 18 k-points, bands at 5 k-points): 20 s on 4 vCPUs (AMD EPYC).", "Our DFT code, HSE06 single point (20 atoms, 24 k-points): 3.8 min on 32 vCPUs (AMD EPYC).", "Our DFT code, r²SCAN single point with band energies (20 atoms, 36 k-points, bands at 4 k-points): 11 s on 16 vCPUs (AMD EPYC).", "Our DFT code, r²SCAN DFPT Γ-point phonons, permittivity and Born charges with their ground state (20 atoms, 36 k-points, further k-points of its own for the field's response): 3.1 min on 16 vCPUs (Intel Xeon).", "pydefect, finite-size charge corrections, 20 runs: 2 to 5 s each on 4 vCPUs (AMD EPYC), summing to 60 s.", "Its runs, timed or not, include those on the perfect crystal, and the semilocal search for the defect's structures."]}}